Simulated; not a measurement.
{"formula": "CaAuGaAl2", "space_group": "I4mm", "property": "relaxed structure and formation energy", "method": {"name": "r²SCAN", "program": "our DFT code", "known_error": "On alloys and other crystals with few anions or none in our tests, it missed measured formation enthalpies by 0.05 eV per atom and volumes by 1.5% on average. Its competing phases and elements may have used any of our builds. Put on one zero, their energies agreed within 0.13 meV per atom in nine of ten, but about one magnetic run in fifty ended in another state."}, "notes": ["A learned potential took the relaxation's first steps, and DFT finished it. No distortion of lower symmetry was looked for, except any that an order of spins or orbitals brings, so the crystal may be unstable against one.", "The values with spin–orbit coupling rest on a further run, with no atom moved. All the others leave it out. In our tests on six compounds, our DFT code and VASP differed by 0.01 eV per atom on average in the coupling's effect on the formation energy.", "The hull is built from a list of measured and predicted phases of these elements, in the same method. Most of those were relaxed by a learned potential and then loosely by DFT, which in a few left the potential's cell as it was.", "In our tests the cohesive energies of 22 transition metals missed by 0.4 eV per atom on average, and a compound carries its elements' errors in proportion.", "The states at the Fermi level are averaged over about 0.1 eV.", "The formation energy is relative to fcc Ca, fcc Au, α-Ga and fcc Al.", "Our list of phases has no other structure of this formula, so none was compared."], "structure": {"cell": {"a": 4.137, "c": 11.502}, "sites": [["Ca", "2a", 0, 0, 0], ["Au", "2a", 0, 0, 0.3827], ["Ga", "2a", 0, 0, 0.6063], ["Al", "4b", 0, 0.5, 0.2468]], "relaxed_in": "r²SCAN", "before_relaxation": {"source": "a calculated one from the Open Quantum Materials Database", "space_group": "I4mm", "cell": {"a": 4.168, "c": 11.565}, "sites": [["Ca", "2a", 0, 0, 0], ["Au", "2a", 0, 0, 0.3836], ["Ga", "2a", 0, 0, 0.6074], ["Al", "4b", 0, 0.5, 0.2477]]}}, "values": {"formation_energy_eV_per_atom": -0.617, "energy_above_hull_meV_per_atom": 0, "cohesive_energy_eV_per_atom": 3.72, "band_gap_eV": 0.0, "states_at_fermi_level_per_eV_per_atom": 0.31, "unenhanced_sommerfeld_coefficient_mJ_per_K2_per_mol_of_atoms": 0.74, "density_g_per_cm3": 6.09, "volume_Å3_per_atom": 19.68, "magnetic_order": "none", "formation_energy_with_spin_orbit_eV_per_atom": -0.633, "band_gap_with_spin_orbit_eV": 0.0, "states_at_fermi_level_with_spin_orbit_per_eV_per_atom": 0.31, "dimensions_of_bonding": 3, "is_polar": true, "nearest_neighbours_Å": {"Au–Ga": 2.57, "Au–Al": 2.59, "Ca–Ga": 3.17}, "neighbours": {"Ca": "4 Ga at 3.17 Å, 4 Au at 3.22 Å and 8 Al (4 at 3.51 and 4 at 3.57 Å)", "Au": "1 Ga at 2.57 Å, 4 Al at 2.59 Å and 4 Ca at 3.22 Å", "Ga": "1 Au at 2.57 Å, 4 Al at 2.62 Å and 4 Ca at 3.17 Å", "Al": "2 Au at 2.59 Å, 2 Ga at 2.62 Å, 4 Al at 2.93 Å and 4 Ca (2 at 3.51 and 2 at 3.57 Å) [distorted cuboctahedron]"}, "lowest_mixture_of_other_formulas": [{"formula": "CaGa2", "space_group": "P6_3/mmc", "share_of_atoms": 0.3, "formation_energy_eV_per_atom": -0.601, "structure_is_from": "the Materials Project"}, {"formula": "Ca4Au9Al13", "space_group": "P-6m2", "share_of_atoms": 0.289, "formation_energy_eV_per_atom": -0.639, "structure_is_by_analogy": true}, {"formula": "CaAuAl3", "space_group": "I4mm", "share_of_atoms": 0.278, "formation_energy_eV_per_atom": -0.54, "structure_is_from": "the Materials Project"}, {"formula": "AuAl2", "space_group": "Fm-3m", "share_of_atoms": 0.133, "formation_energy_eV_per_atom": -0.483, "structure_is_from": "the Materials Project"}], "energy_above_that_mixture_meV_per_atom": -38}, "notes_on_the_results": {"notes": ["The relaxed crystal is itself among the listed phases, one from OQMD.", "No moments survive from a start with parallel spins."]}, "run_times": {"relaxation_and_ground_state": ["The learned potential PET-MAD, first guess at the structure, which DFT may not use (5 atoms): 12 s on 4 vCPUs (AMD EPYC).", "Our DFT code, r²SCAN single point, 4 runs (5 atoms): from 7 s (400 k-points, light settings) to 13 s (864 k-points) on 4 vCPUs (AMD EPYC), summing to 39 s.", "Our DFT code, r²SCAN relaxation, 2 runs (5 atoms, 6 steps): 13 s (400 k-points) and 24 s (864 k-points) on 4 vCPUs (AMD EPYC).", "Our DFT code, r²SCAN single point with band energies (5 atoms, 512 k-points, bands at 187 k-points): 16 s on 4 vCPUs (AMD EPYC).", "Our DFT code, r²SCAN single point with density of states (5 atoms, 243 k-points, 1,944-point k-mesh for the density of states): 12 s on 4 vCPUs (AMD EPYC).", "Our DFT code, r²SCAN+SOC single point with density of states (5 atoms, 243 k-points, 1,944-point k-mesh for the density of states): 15 s on 16 vCPUs (AMD EPYC).", "Together these used 12 vCPU-minutes."]}}